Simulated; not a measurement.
{"formula": "RuSbS", "space_group": "P2_1/c", "property": "Seebeck coefficient against doping and temperature", "of": {"carriers": "electrons"}, "method": {"name": "Boltzmann equation at a constant relaxation time, on r²SCAN's bands with spin–orbit coupling", "program": "The DFT code and BoltzTraP2 26.3.1"}, "notes": ["BoltzTraP2 interpolated the bands from 316 k-points that symmetry leaves distinct, and misses further points near the edges by about 2 meV.", "Each mass is that of one parabolic band with as many electrons and the same conductivity or Seebeck coefficient. Those are of the electrons alone, and count the undoped crystal's own among them.", "The values without an axis are for grains of all orientations side by side. In so low a symmetry the axes are the conductivity's principal ones, which are found anew at each doping and temperature.", "While one sign of carrier conducts, the coefficient depends on how the relaxation time changes with energy, and not on its length. The second set of values has scattering in proportion to the density of states, which in doped crystals missed measurements by more, nearly always falling short, and sometimes had the wrong sign.", "Doping only moves the Fermi level in the static crystal's bands, which is crude at 10²¹ per cm³. Phonon drag and polarons are left out, and whether the crystal can be so doped or so heated isn't calculated."], "caution": "Some of these results are doubtful; see the notes after them.", "values": {"net_doping_per_cm3": [1e+18, 1e+19, 1e+20, 1e+21], "seebeck_coefficient_microvolt_per_K": {"300 K": [-594, -398, -218, -119], "600 K": [-746, -549, -356, -188], "900 K": [-228, -592, -418, -230]}, "seebeck_coefficient_with_scattering_by_density_of_states_microvolt_per_K": {"300 K": [-513, -317, -134, -20], "600 K": [-628, -430, -238, -85], "900 K": [-236, -498, -320, -151]}, "seebeck_coefficient_by_axis_microvolt_per_K": {"best conducting": {"300 K": [-568, -371, -186, -131], "600 K": [-722, -526, -345, -202], "900 K": [-333, -610, -430, -239]}, "second": {"300 K": [-623, -427, -246, -75], "600 K": [-747, -548, -342, -204], "900 K": [-61, -566, -387, -236]}, "third": {"300 K": [-631, -435, -260, -149], "600 K": [-783, -586, -390, -150], "900 K": [-295, -595, -432, -208]}}, "conductivity_over_relaxation_time_1e18_per_ohm_m_s": {"300 K": [0.016, 0.15, 1.5, 13], "600 K": [0.013, 0.13, 1.3, 11], "900 K": [0.026, 0.11, 1.1, 9.9]}, "conductivity_over_relaxation_time_by_axis_1e18_per_ohm_m_s": {"best conducting": {"300 K": [0.026, 0.25, 2.3, 16], "600 K": [0.015, 0.15, 1.5, 14], "900 K": [0.03, 0.13, 1.3, 13]}, "second": {"300 K": [0.013, 0.13, 1.3, 12], "600 K": [0.013, 0.13, 1.3, 10], "900 K": [0.028, 0.097, 0.93, 9.1]}, "third": {"300 K": [0.0083, 0.084, 0.85, 12], "600 K": [0.0099, 0.099, 1.0, 9.7], "900 K": [0.022, 0.096, 0.93, 7.9]}}, "undoped_seebeck_coefficient_microvolt_per_K": {"600 K": 213, "900 K": 93}, "undoped_seebeck_coefficient_with_scattering_by_density_of_states_microvolt_per_K": {"600 K": 108, "900 K": 36}, "undoped_seebeck_coefficient_by_axis_microvolt_per_K": {"best conducting": {"600 K": 480, "900 K": 264}, "second": {"600 K": 104, "900 K": -25}, "third": {"600 K": 7, "900 K": 1}}, "undoped_conductivity_over_relaxation_time_1e18_per_ohm_m_s": {"600 K": 0.00043, "900 K": 0.025}, "undoped_conductivity_over_relaxation_time_by_axis_1e18_per_ohm_m_s": {"best conducting": {"600 K": 0.00047, "900 K": 0.029}, "second": {"600 K": 0.00044, "900 K": 0.027}, "third": {"600 K": 0.00037, "900 K": 0.02}}, "undoped_carriers_of_each_sign_per_cm3": {"600 K": 1.4e+16, "900 K": 1e+18}, "fermi_level_above_the_conduction_band_bottom_eV": {"300 K": [-0.11, -0.05, 0.02, 0.13], "600 K": [-0.3, -0.18, -0.05, 0.09], "900 K": [-0.48, -0.34, -0.16, 0.04]}, "conductivity_mass_in_electron_masses": {"300 K": [1.8, 1.8, 1.9, 2.1], "600 K": [2.2, 2.2, 2.2, 2.5], "900 K": [2.7, 2.7, 2.7, 2.9]}, "seebeck_mass_in_electron_masses": {"300 K": [2.2, 2.2, 2.4, 4.5], "600 K": [3.6, 3.6, 3.7, 4.3], "900 K": [4.0, 4.0, 4.0, 4.1]}, "highest_power_factor_over_relaxation_time_1e10_W_per_m_K2_s": {"300 K": 19, "600 K": 40, "900 K": 52}, "doping_at_that_power_factor_per_cm3": {"300 K": 1e+21, "600 K": 1e+21, "900 K": 1e+21}, "seebeck_coefficient_at_that_power_factor_microvolt_per_K": {"300 K": -119, "600 K": -188, "900 K": -230}, "gap_of_these_bands_eV": 1.05}, "structure": {"cell": {"a": 6.221, "b": 6.158, "c": 6.232, "beta": 111.59}, "sites": [["Ru", "4e", 0.204, 0.0124, 0.1974], ["Sb", "4e", 0.3506, 0.6287, 0.1291], ["S", "4e", 0.1471, 0.1321, 0.8204]], "relaxed_in": "r²SCAN", "starting_structure": "a calculated one from the Materials Project"}, "ground_state": {"method": "r²SCAN", "program": "dft", "energy_above_hull_meV_per_atom": 0, "magnetic_order": "none"}, "notes_on_the_results": {"notes": ["The undoped crystal's own electrons and holes change the coefficient by 10 μV/K or more up to 10¹⁹ per cm³ at 900 K, and the second set's often at heavier doping and lower temperature too. Those values hang on the gap, and on giving electrons and holes the same relaxation time. r²SCAN usually makes a gap too narrow. HSE06 gives these bands a gap of 1.49 eV.", "The bands have a gap of 1.05 eV, against a gap of 1.05 eV without spin–orbit coupling.", "Within 0.3 eV of their bottom, the conduction bands have minima at Γ (one valley), at the zone-boundary point k = (0.5, 0.5, −0.5) (one valley, 0.10 eV higher), at a point near k = (0.25, 0.28, 0.28) (4 valleys, 0.15 eV higher), at a point near k = (0.56, 0.5, −0.36) (2 valleys, 0.15 eV higher) and further off at other points. Here k is in the reciprocal axes of the conventional cell. Valleys with a barrier of under 15 meV between them count as one.", "The undoped values hang on the gap, and the coefficient above all on the assumption that electrons and holes have the same relaxation time. At 600 K they hold only for a perfect crystal, since a real one's defects can outnumber so few carriers. At 300 K the gap is too wide for the sums to give them.", "The highest power factor is sought among the dopings of 10¹⁷ to 10²¹ per cm³ that give the coefficient the carriers' own sign, and leave the Fermi level within 0.5 eV of the gap. At 300, 600 and 900 K it is still rising at one of those limits.", "The remaining notes are on the crystal's structure and ground state.", "Without spin–orbit coupling, a narrow gap in r²SCAN of a compound of Sb, Te, Hg or Tl can be too wide as well as too narrow."], "on_the_method": {"known_error": "In our only tests with gaps over 1 eV in r²SCAN, on three oxides and TiCoSb, whose gaps reach 2.2 eV, it fell short of all 14 measured coefficients, typically by a third."}}, "run_times": {"this_property": ["r²SCAN+SOC single point with band energies, 4 runs (12 atoms, 40 k-points): from 12 s (bands at 14 k-points) to 42 s (bands at 139 k-points) on 16 vCPUs (AMD EPYC), summing to 1.9 min.", "BoltzTraP2, band interpolation and Boltzmann transport (12 atoms, 14 bands, 316 irreducible k-points): 8 s on 4 vCPUs (AMD EPYC).", "BoltzTraP2, band interpolation and search for valleys (12 atoms, 14 bands, 316 irreducible k-points): 4 s on 4 vCPUs (AMD EPYC).", "Together these used 31 vCPU-minutes."]}}